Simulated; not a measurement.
{"step": "CH3CH(CH3)OH* → CH3CH(CH2)OH* + H*", "covered_by": "(Cp)*, 3 in the cell, or 1.9 a nm²", "abbreviations": {"Cp": "cyclopentadienyl, C5H5"}, "face": "Ru(0001)", "about": "Part of a network of reactions for the thermal atomic layer deposition of Ru on itself. The slab was cut from the crystal at rev-vdW-DF2's lattice (a = 2.711, c = 4.276 Å), and is 6.4 Å thick, with its lowest 50% of atoms held. In rev-vdW-DF2's tests of this slab with Cl, CO and an adatom, a finer k-mesh than the energies' moved an energy of adsorption by up to 0.01 eV (0.5%), a wider cell (where the site was the same) by 0.01 eV (0.6%), and more held layers by 0.07 eV (3.3%), where the percentages are of those energies' mean size.", "method": "Plane-wave PAW DFT in our DFT code. rev-vdW-DF2 made the structures and vibrations, from starts that learned potentials proposed, and r²SCAN+rVV10, optB88-vdW and RPBE are single points on those structures. optB88-vdW is close kin to rev-vdW-DF2, so their agreement shows little. RPBE has no dispersion, so it binds large fragments too weakly, to the slab and to each other. A star marks what is adsorbed. Energies are electronic, with no zero-point energy unless they say so. PET-MAD ran with D3 dispersion. The slab is Ru100, with its lowest 50 atoms held, in a cell of 1.59 nm² by 25 Å, with a dipole correction. Its k-mesh is 2×2 shifted for structures and 3×3 shifted for energies, which are extrapolated from a Gaussian smearing of 0.2 eV. Each energy had a search for lower electronic states. rev-vdW-DF2's also tested for a magnet, and the other methods have spin only where it found one. In a bond or a structure the slab's atoms are marked (s) and the layer's (l), and z is from the slab's highest atom under the layer alone. Atoms count as bonded within 1.22 times the sum of their covalent radii plus 0.1 Å, and hollows of different stacking aren't told apart. Wavenumbers are with the slab held still, so by the reduced mass the stretch of a bond to one of its atoms is too low, by up to about half where that atom is much the lighter. The layer is held still too, so the stretch of a heavy atom's bond to one of its light atoms can be several times too low. The layer's copies are spectators, and whatever the equation names is added to them. Every structure has that same count, which stay whole on the slab but are arranged anew, and its energy is taken against the layer alone, as its own search arranged it, which needn't be the lowest way. What is added can squeeze the spectators into the rest of a small cell, which can cost more than on a wide face at this coverage. Only a metal atom that is added, bare or in a complex, may bond to spectators, and not if one of its ligands is their like. Any other bond to one counts as another species, and so as another step. Whether such a layer would form, or last at a process's temperature, isn't tested here. Each reactant and product is at its lowest found, in a cell of its own with the whole layer.", "the_layer_alone_in_rev-vdW-DF2": {"copies_by_their_bonds": {"C to 1 Ru (×5)": 3}}, "search": "The learned potential PET-MAD began 18 scans and 40 guesses with the bonds half made, tried tops in 64 further arrangements of the spectators, and refined the lowest. DFT tried 3 of its lowest paths, and a lower one may exist. Moves between sites, of the spectators too, are taken to be faster than the step.", "known_errors": ["Against 15 barriers of small molecules on Ru, Rh, Ir and NiAl, derived from measurements (three are those of functionals that match molecular beams, one of them RPBE), the mean absolute error was 0.41 eV (46% of the mean size) in rev-vdW-DF2, 0.50 (55%) in r²SCAN+rVV10, 0.35 (39%) in optB88-vdW and 0.16 (18%) in RPBE. On average rev-vdW-DF2 put the 7 from the gas 0.56 eV (77%) too low, the 5 splittings on the surface 0.29 eV (31%) too low and the 3 recombinations 0.28 eV (22%) too high. In rev-vdW-DF2, 29 differences between them of over 0.2 eV (0.87 on average) were 58% off, and 86% had the right sign. So rev-vdW-DF2 missed our pass mark (0.2 eV and 25%, with differences under 50% off and 85% right in sign). RPBE met it. Trends between faces are barely tested. No measured case had a halogen, a precursor or a large ligand, or was on Mo or a silicide.", "That check is of clean faces. Among spectators only two values were checked, water's binding among O on Ru and CO's barrier to burning among O on Rh (with 0.44 of a layer, against the measured 0.5), and the mean absolute error was 0.18 eV (20% of the mean size) in rev-vdW-DF2, 0.33 (37%) in r²SCAN+rVV10, 0.18 (21%) in optB88-vdW and 0.27 (30%) in RPBE. These are too few for a pass.", "A lower arrangement may exist. A fragment that is no step's reactant has seldom had such a start.", "Of 161 random states and tops on covered faces, a search twice as long from another seed found one lower by over 0.1 eV for 29 (18%), by 1.12 eV at most, and only a higher one for 25. It found one for 1 of the 2 that had none.", "In 14 random cases with no spin in the narrower cells, VASP's r²SCAN+rVV10 gave the saddles' heights over their two ends within 0.008 eV of this program's on average (1.0% of their mean size), and 0.04 eV at worst."], "outcome": "The top is a saddle that was converged on DFT's forces, with a negative curvature along its mode. DFT relaxations from its two sides gave the structures before and after it. Those could stop at 0.05 eV/Å, so either may be a shelf and no true minimum.", "top_above_the_reactants_eV": {"covered": {"rev-vdW-DF2": 0.69, "r²SCAN+rVV10": 0.65, "optB88-vdW": 0.83, "RPBE": 1.06, "range": "0.41 eV, 51% of their mean size (0.18 eV without RPBE)"}, "clean": {"rev-vdW-DF2": 0.6, "r²SCAN+rVV10": 0.57, "optB88-vdW": 0.71, "RPBE": 0.86}}, "top_above_the_free_molecule_eV": {"covered": {"rev-vdW-DF2": -0.01, "r²SCAN+rVV10": -0.22, "optB88-vdW": 0.02, "RPBE": 1.34, "range": "1.56 eV, 392% of their mean size (0.24 eV without RPBE)", "signs": "differ, but only by RPBE's"}, "clean": {"rev-vdW-DF2": -0.31, "r²SCAN+rVV10": -0.54, "optB88-vdW": -0.25, "RPBE": 0.84}}, "rise_of_the_top_from_the_clean_face_eV": {"rev-vdW-DF2": 0.3, "r²SCAN+rVV10": 0.32, "optB88-vdW": 0.28, "RPBE": 0.5, "range": "0.22 eV, 63% of their mean size (0.04 eV without RPBE)", "signs": "agree"}, "rates": {"about": "By transition-state theory, at kT/h over the highest in free energy of the top and the two sides, with no tunnelling, diffusion or count of equivalent paths. Where two fragments meet, a constant is per site, and is to be multiplied by both coverages. The adsorbate's atoms vibrate harmonically on a rigid slab, with imaginary modes and those under 50 cm⁻¹ raised to that, which understates the entropy of what is loosely bound. They leave out the layer's own vibrations and the entropy of its arrangements. The products apart have no energy here, so no rise to them is counted.", "°C": [200, 300, 400], "forward": {"rev-vdW-DF2_zero_point_change_to_the_top_eV": -0.15, "rev-vdW-DF2_prefactor_over_the_top_at_300_°C_per_s": "9.0e+11", "log10_rate_constant_per_s": {"rev-vdW-DF2": [6.2, 7.2, 7.9], "r²SCAN+rVV10": [6.6, 7.6, 8.3], "optB88-vdW": [4.7, 6.0, 6.9], "RPBE": [2.3, 4.0, 5.2], "range": [4.3, 3.6, 3.1], "range_without_RPBE": [1.9, 1.6, 1.4]}}, "from_the_gas": {"about": "Of an ideal gas that is trapped at every collision, and then either leaves or takes this step, on 15 sites a nm². It assumes a free way to where the path begins, which may be a ready hole in the layer, so the real chance may be orders of magnitude lower.", "collisions_per_site_and_s_at_10_Pa": [10000.0, 9500.0, 8700.0], "log10_chance_per_collision_if_the_way_in_is_free": {"rev-vdW-DF2": [-3.5, -3.7, -3.7], "r²SCAN+rVV10": [-1.4, -1.9, -2.2], "optB88-vdW": [-3.9, -4.0, -4.0], "RPBE": [-18.0, -15.6, -13.9], "range": [16.6, 13.7, 11.7], "range_without_RPBE": [2.5, 2.1, 1.8]}}}, "in_rev-vdW-DF2": {"apart": {"CH3CH(CH3)OH*": "O to 1 Ru", "H*": "H to 3 Ru"}, "along_the_path": {"before": {"eV_against_the_top_on_the_structures_mesh": -0.75, "parting_C7–H8_Å": 1.11, "bonded": "O to 1 Ru"}, "top": {"eV_against_the_top_on_the_structures_mesh": 0.0, "parting_C7–H8_Å": 1.49, "bonded": "C to 1 Ru; H to 1 Ru; O to 1 Ru"}, "after": {"eV_against_the_top_on_the_structures_mesh": -0.74, "parting_C7–H8_Å": 2.75, "bonded": "C to 1 Ru; H to 3 Ru; O to 1 Ru"}}, "at_the_top": {"bonds_to_the_slab_Å": {"C7–Ru(s)": [2.33], "H8–Ru(s)": [1.69], "O11–Ru(s)": [2.27]}, "own_bonds_Å": {"C1–C5": 1.52, "C5–C7": 1.51, "C5–O11": 1.46}, "bader_charge_e": -0.19, "bader_charges_e": {"C1": 0.02, "C5": 0.44, "C7": -0.16, "O11": -1.05}, "work_function_eV": {"the_layer_alone": 3.97, "with_it": 3.62}, "wavenumbers_cm-1": "971i 48 100 149 154 193 226 257 402 450 469 525 585 716 811 901 953 1024 1055 1107 1130 1218 1297 1336 1354 1383 1435 1438 1735 2746 2932 2938 2987 3004 3016 3376", "to_the_nearest_spectators_Å": ["O11–H(l) 2.19", "H9–H(l) 2.25", "H6–H(l) 2.82"], "structure_Å": "C1 0.00 0.00 4.31; H2 0.02 1.04 4.68; H3 -0.84 -0.53 4.78; H4 0.93 -0.50 4.61; C5 -0.16 -0.02 2.79; H6 -0.17 -1.08 2.43; C7 -1.40 0.69 2.29; H8 -1.84 -0.28 1.25; H9 -2.26 0.42 2.92; H10 -1.28 1.78 2.37; O11 1.00 0.63 2.18; H12 1.77 0.01 2.21; Ru(s) -1.66 0.83 -0.02; Ru(s) 1.04 0.79 -0.08; H(l) 1.82 2.63 2.53; H(l) -3.87 -1.04 2.33; H(l) 1.57 -3.29 2.55"}}, "notes": ["Some of the clean face's values are from a cell of another width.", "In RPBE the reactant lies above the free molecule at this structure, so barriers and rates from that state mean little there."], "doubts": ["The barrier to getting through the layer from the gas has no estimate here, and may be what limits this step."], "run_times": ["a search for a fragment's layers with the learned potential PET-MAD (180 atoms): 3,117 s on 16 vCPUs (AMD EPYC).", "anneals by molecular dynamics, and relaxations with a learned potential, and not DFT (130 atoms): 112 s on one shared H100.", "relaxations with a learned potential, and not DFT (130 atoms): 1 s on one shared H100.", "rev-vdW-DF2 relaxation of a slab in our DFT code, 4 runs (130 atoms): 353 to 556 s each on 16 vCPUs (AMD EPYC).", "rev-vdW-DF2 single point on a slab in our DFT code, with a search for lower electronic states, 3 runs (130 to 142 atoms): 96 to 1,798 s each on 16 vCPUs (AMD EPYC, Intel Xeon).", "a search for a fragment's poses with the learned potential PET-MAD (112 atoms): 652 s on 16 vCPUs (Intel Xeon).", "a search for a step's saddles with the learned potential PET-MAD, 2 runs (112 to 142 atoms): 778 to 2,091 s each on 16 vCPUs (AMD EPYC, Intel Xeon).", "a search for a fragment's poses among spectators with the learned potential PET-MAD (142 atoms): 957 s on 16 vCPUs (Intel Xeon).", "rev-vdW-DF2 search for a saddle and its ends in our DFT code, with the learned potential PET-MAD choosing the steps (142 atoms): 5,836 s on 16 vCPUs (Intel Xeon).", "r²SCAN+rVV10 single point on a slab in our DFT code, with a search for lower electronic states, 2 runs (130 to 142 atoms): 489 to 556 s each on 16 vCPUs (Intel Xeon).", "optB88-vdW single point on a slab in our DFT code, with a search for lower electronic states, 2 runs (130 to 142 atoms): 99 to 118 s each on 16 vCPUs (AMD EPYC).", "RPBE single point on a slab in our DFT code, with a search for lower electronic states, 2 runs (130 to 142 atoms): 92 to 125 s each on 16 vCPUs (AMD EPYC).", "rev-vdW-DF2 force constants of an adsorbate by finite differences in our DFT code, 2 runs (142 atoms): 1,755 to 5,101 s each on 16 vCPUs (AMD EPYC, Intel Xeon)."]}